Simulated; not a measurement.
{"formula": "SrCa2WO6", "space_group": "R-3", "property": "effective masses", "method": {"name": "r²SCAN without spin–orbit coupling or phonons, as the bare bands' conductivity masses, averaged over each edge's carriers at 300 K", "program": "The DFT code and BoltzTraP2 26.3.1", "known_error": "We have no test on bands as narrow as its holes', whose masses depend strongly on the functional, and whose real carriers often hop as small polarons, while in our tests the electrons' masses of 12 semiconductors were 8% off HSE06's."}, "notes": ["A carrier's mass is the harmonic mean over directions.", "The distance to the next band is the least at one k-point, among the states within 0.1 eV of the edge.", "Spin–orbit coupling on its heavy atoms can change the masses markedly.", "Coordinates of k are in the reciprocal axes of the conventional cell.", "The remaining notes are on the crystal's structure and ground state.", "In a wide-gap oxide of Ti, V, Nb, Ta, Mo or W, the gap in r²SCAN is typically 0 to 15% below the measured edge of absorption, by our tests."], "values": {"electron_mass_mₑ": 1.5, "electron_masses_by_direction_mₑ": {"in the ab plane": 1.7, "along c": 1.4}, "electron_density_of_states_mass_mₑ": 3.0, "effective_density_of_conduction_states_at_300_K_per_cm3": 1.3e+20, "conduction_bottom_at": "Γ", "distance_to_the_next_conduction_band_eV": 0.21, "hole_mass_mₑ": 3.7, "hole_masses_by_direction_mₑ": {"in the ab plane": 3.5, "along c": 4.1}, "hole_density_of_states_mass_mₑ": 8.7, "effective_density_of_valence_states_at_300_K_per_cm3": 6.5e+20, "valence_top_at": "zone-boundary point k = (0.5, 0, 0.5)", "distance_to_the_next_valence_band_eV": 0.02}, "structure": {"cell": {"a": 5.913, "c": 14.068}, "sites": [["Sr", "3a", 0, 0, 0], ["Ca", "6c", 0, 0, 0.2789], ["W", "3b", 0, 0, 0.5], ["O", "18f", 0.0137, 0.2691, 0.5814]], "relaxed_in": "r²SCAN", "starting_structure": "a calculated one from the Alexandria database"}, "ground_state": {"method": "r²SCAN", "program": "dft", "energy_above_hull_meV_per_atom": 98, "magnetic_order": "none"}, "run_times": {"this_property": ["r²SCAN single point with band energies, 2 runs (10 atoms, 4×4×4 k-mesh): 6 s (bands at 60 k-points) and 6 s (bands at 1 k-point) on 4 vCPUs (AMD EPYC).", "r²SCAN single point with band energies, 4 runs (10 atoms, 4×4×4 k-mesh): from 7 s (bands at 262 k-points) to 12 s (bands at 320 k-points) on 16 vCPUs (AMD EPYC), summing to 36 s.", "BoltzTraP2, band interpolation and Boltzmann transport (10 atoms, 7 bands, 580 irreducible k-points): 11 s on 4 vCPUs (AMD EPYC).", "Together these used 11 vCPU-minutes."]}}